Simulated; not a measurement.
{"formula": "MgFe2O4", "space_group": "Imma", "property": "cell", "units": {"volume": "Å³ per atom", "a": "Å", "b": "Å", "c": "Å"}, "notes": ["A calculated cell leaves out zero-point and thermal expansion, unless its method names them.", "The starting structure is a guess, made by putting its elements into the structure of NiFe2O4 from the Materials Project, with 14 atoms in the primitive cell.", "The real crystal is a cubic spinel that is mostly inverse, with Mg and Fe mixed on the octahedral sites. This is an ordered model of the wholly inverse one, in Imma, whose a and b axes lie at 45° to the cube's.", "The ground states with a U are in r²SCAN+U (U = 2.5 eV on Fe) and PBE+U (U = 3.5 eV on Fe).", "Each ground state has the lowest of a few collinear magnetic orders, which needn't be the real crystal's.", "A method without structure_from relaxed the crystal itself. Its time sums all of its runs on this crystal, with any search of magnetic orders. A method with structure_from starts from that ground state, whose runs its time leaves out, and so does one with relaxed_again_from, which then relaxes the crystal by its own method. Runs on elements and free atoms, which many crystals share, are mostly left out too. Machines differ, so like runs' times can differ severalfold. K-points are counted before symmetry."], "notes_on_several_methods": [{"methods": ["LDA", "AM05", "BLYP", "PBE", "PBEsol", "revPBE", "RPBE", "BEEF-vdW", "optB86b-vdW", "optB88-vdW", "PBE+D3", "rev-vdW-DF2", "revPBE+D3", "rVV10", "vdW-DF-cx", "vdW-DF2", "vdW-DF3-opt2"], "note": "The ground state's runs didn't search the filling of the open d or f shell, so a state of lower energy, perhaps with a gap, may have been missed."}], "caution": "Some of these results are doubtful; see the notes after them.", "calculated": {"the local density approximation": [{"method": "LDA", "program": "our DFT code", "values": {"volume": 9.65, "a": 5.693, "b": 5.896, "c": 8.052}, "magnetic_order": "ferrimagnetic", "vCPU_hours": 2.0, "longest_run": "Our DFT code, LDA relaxation (14 atoms, 300 k-points, spin-polarised, 14 steps): 40 s on 16 vCPUs (Intel Xeon)"}], "GGAs": [{"method": "AM05", "program": "VASP 6.6.1", "values": {"volume": 10.17, "a": 5.824, "b": 5.957, "c": 8.209}, "magnetic_order": "ferrimagnetic"}, {"method": "BLYP", "program": "our DFT code", "values": {"volume": 10.85, "a": 5.978, "b": 6.046, "c": 8.407}, "magnetic_order": "ferrimagnetic", "vCPU_hours": 3.2, "longest_run": "Our DFT code, BLYP single point with band energies (14 atoms, 576 k-points, bands at 379 k-points, spin-polarised): 1.8 min on 16 vCPUs (Intel Xeon)"}, {"method": "PBE", "program": "VASP 6.6.1", "values": {"volume": 10.57, "a": 5.917, "b": 5.996, "c": 8.346}, "magnetic_order": "ferrimagnetic, undecided"}, {"method": "PBE", "program": "our DFT code", "values": {"volume": 10.57, "a": 5.917, "b": 5.995, "c": 8.345}, "magnetic_order": "ferrimagnetic", "vCPU_hours": 2.5, "longest_run": "Our DFT code, PBE relaxation (28 atoms, 150 k-points, spin-polarised, 7 steps): 71 s on 16 vCPUs (Intel Xeon)"}, {"method": "PBEsol", "program": "our DFT code", "values": {"volume": 10.13, "a": 5.817, "b": 5.945, "c": 8.205}, "magnetic_order": "ferrimagnetic", "vCPU_hours": 3.0, "longest_run": "Our DFT code, PBEsol single point with band energies (14 atoms, 600 k-points, bands at 244 k-points, spin-polarised): 98 s on 16 vCPUs (Intel Xeon)"}, {"method": "PBEsol", "program": "VASP 6.6.1", "values": {"volume": 10.14, "a": 5.817, "b": 5.953, "c": 8.2}, "magnetic_order": "ferrimagnetic"}, {"method": "revPBE", "program": "our DFT code", "values": {"volume": 10.84, "a": 5.971, "b": 6.036, "c": 8.424}, "magnetic_order": "ferrimagnetic", "vCPU_hours": 2.6, "longest_run": "Our DFT code, revPBE relaxation (28 atoms, 160 k-points, spin-polarised, 8 steps): 78 s on 16 vCPUs (Intel Xeon)"}, {"method": "RPBE", "program": "our DFT code", "values": {"volume": 10.93, "a": 5.99, "b": 6.05, "c": 8.447}, "magnetic_order": "ferrimagnetic", "vCPU_hours": 1.5, "longest_run": "Our DFT code, RPBE relaxation (14 atoms, 300 k-points, spin-polarised, 8 steps): 80 s on 16 vCPUs (Intel Xeon)"}, {"method": "PBEsol, at 300 K with vibrations, on the crystal relaxed again in that", "program": "Our DFT code; the learned potential PET-OMat", "relaxed_again_from": "r²SCAN+U", "calculation": "quasi-harmonic phonons", "magnetic_order_of_its_ground_state": "ferrimagnetic", "notes": ["Learned potentials only chose its wavevectors and screened its stability."], "values": {"volume": 10.26}, "details": {"volume": "and 10.13 without them"}, "vCPU_hours": 4.8, "longest_run": "Our DFT code, PBEsol single point (28 atoms, 96 k-points, spin-polarised): 1.9 min on 16 vCPUs (Intel Xeon)"}], "GGAs with dispersion forces": [{"method": "BEEF-vdW", "program": "VASP 6.6.1", "values": {"volume": 10.79, "a": 5.964, "b": 6.019, "c": 8.414}, "magnetic_order": "ferrimagnetic"}, {"method": "optB86b-vdW", "program": "VASP 6.6.1", "values": {"volume": 10.35, "a": 5.868, "b": 5.962, "c": 8.287}, "magnetic_order": "ferrimagnetic"}, {"method": "optB88-vdW", "program": "VASP 6.6.1", "values": {"volume": 10.44, "a": 5.889, "b": 5.977, "c": 8.304}, "magnetic_order": "ferrimagnetic"}, {"method": "PBE+D3", "program": "our DFT code", "caution": "Some of these results are doubtful; see the notes after them.", "values": {"volume": 10.35, "a": 5.871, "b": 5.962, "c": 8.283}, "magnetic_order": "ferrimagnetic", "vCPU_hours": 2.1, "longest_run": "Our DFT code, PBE+D3 single point with band energies (14 atoms, 576 k-points, bands at 383 k-points, spin-polarised): 39 s on 16 vCPUs (AMD EPYC)"}, {"method": "rev-vdW-DF2", "program": "VASP 6.6.1", "values": {"volume": 10.37, "a": 5.871, "b": 5.969, "c": 8.282}, "magnetic_order": "ferrimagnetic"}, {"method": "revPBE+D3", "program": "our DFT code", "caution": "Some of these results are doubtful; see the notes after them.", "values": {"volume": 10.4, "a": 5.881, "b": 5.963, "c": 8.306}, "magnetic_order": "ferrimagnetic", "vCPU_hours": 2.6, "longest_run": "Our DFT code, revPBE+D3 relaxation (28 atoms, 160 k-points, spin-polarised, 8 steps): 67 s on 16 vCPUs (Intel Xeon)"}, {"method": "rVV10", "program": "VASP 6.6.1", "values": {"volume": 10.62, "a": 5.927, "b": 6.017, "c": 8.34}, "magnetic_order": "ferrimagnetic"}, {"method": "vdW-DF-cx", "program": "VASP 6.6.1", "values": {"volume": 10.28, "a": 5.849, "b": 5.954, "c": 8.267}, "magnetic_order": "ferrimagnetic"}, {"method": "vdW-DF2", "program": "VASP 6.6.1", "values": {"volume": 11.04, "a": 6.015, "b": 6.075, "c": 8.458}, "magnetic_order": "ferrimagnetic"}, {"method": "vdW-DF3-opt2", "program": "VASP 6.6.1", "values": {"volume": 10.31, "a": 5.859, "b": 5.963, "c": 8.264}, "magnetic_order": "ferrimagnetic"}], "meta-GGAs": [{"method": "LAK", "program": "VASP 6.6.1", "values": {"volume": 10.59, "a": 5.937, "b": 5.956, "c": 8.383}, "magnetic_order": "ferrimagnetic"}, {"method": "r²SCAN", "program": "our DFT code", "values": {"volume": 10.38, "a": 5.892, "b": 5.925, "c": 8.328}, "magnetic_order": "ferrimagnetic", "vCPU_hours": 0.76, "longest_run": "Our DFT code, r²SCAN relaxation (14 atoms, 5×5×5 k-mesh, spin-polarised, 5 steps): 19 s on 16 vCPUs (Intel Xeon)"}, {"method": "r²SCAN", "program": "VASP 6.6.1", "values": {"volume": 10.35, "a": 5.885, "b": 5.918, "c": 8.323}, "magnetic_order": "ferrimagnetic"}, {"method": "r²SCAN", "program": "ABINIT 10.8.3", "values": {"volume": 10.41, "a": 5.894, "b": 5.929, "c": 8.342}, "magnetic_order": "ferrimagnetic"}, {"method": "r²SCAN+D3", "program": "our DFT code", "caution": "Some of these results are doubtful; see the notes after them.", "values": {"volume": 10.29, "a": 5.874, "b": 5.908, "c": 8.304}, "magnetic_order": "ferrimagnetic", "vCPU_hours": 0.76, "longest_run": "Our DFT code, r²SCAN+D3 single point (28 atoms, 64 k-points, spin-polarised, light settings): 29 s on 16 vCPUs (Intel Xeon)"}, {"method": "r²SCAN+D4", "program": "our DFT code", "values": {"volume": 10.31, "a": 5.878, "b": 5.911, "c": 8.308}, "magnetic_order": "ferrimagnetic", "vCPU_hours": 0.93, "longest_run": "Our DFT code, r²SCAN+D4 relaxation (14 atoms, 5×5×5 k-mesh, spin-polarised, 6 steps): 44 s on 16 vCPUs (Intel Xeon)"}, {"method": "r²SCAN+rVV10", "program": "our DFT code", "values": {"volume": 10.31, "a": 5.876, "b": 5.91, "c": 8.308}, "magnetic_order": "ferrimagnetic", "vCPU_hours": 0.92, "longest_run": "Our DFT code, r²SCAN+rVV10 relaxation (14 atoms, 5×5×5 k-mesh, spin-polarised, 7 steps): 31 s on 16 vCPUs (Intel Xeon)"}], "functionals with a Hubbard U": [{"method": "PBE+U", "program": "our DFT code", "values": {"volume": 10.83, "a": 5.989, "b": 5.995, "c": 8.446}, "magnetic_order": "ferrimagnetic", "vCPU_hours": 0.49, "longest_run": "Our DFT code, PBE+U single point (28 atoms, 32 k-points, spin-polarised, light settings): 39 s on 16 vCPUs (Intel Xeon)"}, {"method": "r²SCAN+U", "program": "our DFT code", "values": {"volume": 10.5, "a": 5.928, "b": 5.93, "c": 8.367}, "magnetic_order": "ferrimagnetic", "vCPU_hours": 0.88, "longest_run": "Our DFT code, r²SCAN+U single point (28 atoms, 32 k-points, spin-polarised, light settings): 46 s on 16 vCPUs (Intel Xeon)"}, {"method": "r²SCAN+U, at 300 K with vibrations", "program": "Our DFT code; the learned potential PET-OMat", "structure_from": "r²SCAN+U", "calculation": "quasi-harmonic phonons", "magnetic_order_of_its_ground_state": "ferrimagnetic", "notes": ["Learned potentials only chose its wavevectors and screened its stability."], "values": {"volume": 10.62}, "details": {"volume": "and 10.50 without them"}, "vCPU_hours": 5.1, "longest_run": "Our DFT code, r²SCAN+U single point (28 atoms, 72 k-points, spin-polarised): 2.3 min on 16 vCPUs (Intel Xeon)"}], "hybrid functionals": [{"method": "B3LYP", "program": "our DFT code", "values": {"volume": 10.65, "a": 5.953, "b": 5.962, "c": 8.401}, "magnetic_order": "ferrimagnetic", "vCPU_hours": 4.9, "longest_run": "Our DFT code, B3LYP relaxation (14 atoms, 4×4×4 k-mesh, spin-polarised, 5 steps): 4.6 min on 16 vCPUs (Intel Xeon)"}, {"method": "HSE06", "program": "our DFT code", "values": {"volume": 10.43, "a": 5.913, "b": 5.917, "c": 8.349}, "magnetic_order": "ferrimagnetic", "vCPU_hours": 4.4, "longest_run": "Our DFT code, HSE06 relaxation (14 atoms, 4×4×4 k-mesh, spin-polarised, 5 steps): 4.4 min on 16 vCPUs (Intel Xeon)"}, {"method": "HSE06+D3", "program": "our DFT code", "caution": "Some of these results are doubtful; see the notes after them.", "values": {"volume": 10.22, "a": 5.875, "b": 5.877, "c": 8.292}, "magnetic_order": "ferrimagnetic", "vCPU_hours": 2.8, "longest_run": "Our DFT code, HSE06+D3 single point (14 atoms, 4×4×4 k-mesh, spin-polarised): 97 s on 16 vCPUs (Intel Xeon)"}, {"method": "HSEsol", "program": "our DFT code", "values": {"volume": 10.19, "a": 5.865, "b": 5.871, "c": 8.283}, "magnetic_order": "ferrimagnetic", "vCPU_hours": 12, "longest_run": "Our DFT code, HSEsol relaxation (14 atoms, 4×4×4 k-mesh, spin-polarised, 5 steps): 13 min on 16 vCPUs (Intel Xeon)"}, {"method": "PBE0", "program": "our DFT code", "values": {"volume": 10.43, "a": 5.913, "b": 5.916, "c": 8.347}, "magnetic_order": "ferrimagnetic", "vCPU_hours": 2.9, "longest_run": "Our DFT code, PBE0 relaxation (14 atoms, 4×4×4 k-mesh, spin-polarised, 5 steps): 2.0 min on 16 vCPUs (Intel Xeon)"}, {"method": "r²SCAN0", "program": "our DFT code", "values": {"volume": 10.29, "a": 5.89, "b": 5.884, "c": 8.314}, "magnetic_order": "ferrimagnetic", "vCPU_hours": 5.0, "longest_run": "Our DFT code, r²SCAN0 relaxation (14 atoms, 4×4×4 k-mesh, spin-polarised, 6 steps): 5.4 min on 16 vCPUs (Intel Xeon)"}, {"method": "r²SCANh", "program": "our DFT code", "values": {"volume": 10.35, "a": 5.894, "b": 5.907, "c": 8.326}, "magnetic_order": "ferrimagnetic", "vCPU_hours": 3.6, "longest_run": "Our DFT code, r²SCANh relaxation (14 atoms, 4×4×4 k-mesh, spin-polarised, 5 steps): 4.4 min on 16 vCPUs (Intel Xeon)"}]}, "without_a_value": [{"methods": ["SCAN in VASP"], "why": "Our set-up doesn't run it."}, {"methods": ["r²SCAN-L in VASP"], "why": "Our set-up doesn't run it."}, {"methods": ["OFR2 in VASP"], "why": "Our set-up doesn't run it."}, {"methods": ["AFQMC on the volume"], "why": "Our set-up doesn't run it: As it's set up here, AFQMC walks closed shells at one k-point, so it takes only an insulator without moments, and this crystal isn't one."}], "notes_on_the_results": {"notes_on_several_methods": [{"methods": ["PBE+D3", "revPBE+D3", "r²SCAN+D3", "HSE06+D3"], "note": "D3's coefficients change steeply with this crystal's size, which may have given it a false cell, energy, modulus or magnetic order."}]}}